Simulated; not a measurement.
{"formula": "Mg2CuAg", "space_group": "P4/mmm", "property": "optical response and colour of a metal", "method": {"name": "r²SCAN", "program": "dft", "known_error": "In our tests on 21 metals, its reflectance near 633 nm missed the measured one by 4 percentage points in the median, but by 19 to 28 in copper, TiN and AuAl₂, and in an earlier test by 38 in VN."}, "notes": ["The spectrum is that of independent particles, without local fields or spin–orbit coupling. The free electrons' damping isn't calculated, but taken as 0.1 eV. The transitions between bands are smeared by 0.1 eV, and their lifetimes, which would smooth peaks and dips, are left out.", "A reflectance is a flat surface's at normal incidence, and the colour is that of its mirror reflection in daylight. They and ε are means over polarisations. The film is free-standing and has that mean ε, and the sunlight is AM1.5G. The sphere is far smaller than the wavelength, and a value for a range is a mean over photon energy. The dip is the lowest clear local minimum from 390 to 750 nm, and its place is only rough.", "r²SCAN puts the filled d bands of Cu and Ag too high, so any transitions from them begin too low, in a true metal by some tenths of an eV.", "The lowest plasmon is taken as the first energy at which ε₁ rises through zero with an ε₂ under 2, or under 5 if that zero is sharp. The strongest peak of energy loss can lie far higher. Over 8 eV ε₁ often grazes zero, so the plasmon can be many eV wide, and another zero could have counted. Its energy hasn't been tested against measurement."], "structure": {"cell": {"a": 3.187, "c": 6.54}, "sites": [["Mg", "2g", 0, 0, 0.2329], ["Cu", "1c", 0.5, 0.5, 0], ["Ag", "1d", 0.5, 0.5, 0.5]], "relaxed_in": "r²SCAN", "starting_structure": "a calculated one, made by putting other elements into a structure from the Materials Project or the Crystallography Open Database and relaxing it with the learned potential PET-OMat"}, "values": {"unscreened_plasma_energy_of_free_electrons_eV": 8.35, "least_unscreened_plasma_energy_over_polarisations_eV": 8.23, "polarisation_of_plasmon_and_onset": "none, as they are those of the mean ε", "lowest_plasmon_eV": 9.52, "interband_onset_eV": null, "reflectance_percent": {"450 nm": 82, "550 nm": 81, "633 nm": 70, "650 nm": 68}, "permittivity_at_633_nm": {"ε1": -14, "ε2": 23}, "dip_in_reflectance": {"wavelength_nm": 660, "reflectance_percent": 68}, "interband_ε2": {"0.5 eV": 21, "0.75 eV": 32, "1 eV": 14, "1.25 eV": 11, "1.5 eV": 13, "2 eV": 23, "3 eV": 3.8, "5 eV": 2.6}, "plasmonic_quality_−ε1/ε2_at_633_nm": 0.62, "colour_CIELAB": {"L*": 91, "a*": -5, "b*": -2, "C*": 5}, "sunlight_absorbed_by_an_opaque_piece_percent": 18, "daylight_through_a_10_nm_film_percent": 20, "width_of_hyperbolic_range_eV": 0.0, "absorption_of_a_small_sphere_in_water_um2_per_um3": {"400 to 700 nm": 11, "700 to 1350 nm": 3.0}, "mean_interband_ε2_from_800_to_2500_nm": 19}, "ground_state": {"method": "r²SCAN", "program": "dft", "energy_above_hull_meV_per_atom": 30, "magnetic_order": "none"}, "notes_on_the_results": {"notes": ["The free electrons' plasma energy is 8.35 eV (8.4 across c and 8.2 along c). With the transitions between bands, the lowest plasmon lies at 9.52 eV, where the mean ε₁ rises through zero and ε₂, with the free electrons' part, is 1.2.", "Up to 8 eV, the mean ε₂ of the transitions between bands has local peaks of 35 at 0.7 eV, 23 at 2.0 eV and 4.3 at 4.2 eV. It is already over 1 at 0.3 eV, the lowest energy that is looked at, so no onset is given. A clear window, in which it stays under 1 just above the plasmon, is looked for only where the plasmon lies under 5 eV.", "Between 0.5 and 5 eV, a small sphere of it in water absorbs with its most prominent peak at 1.84 eV, where its cross-section for each volume is 8.4 μm² per μm³ and ε is −12 + 19i for the polarisation that absorbs most. By 5 eV that cross-section has risen further, to 193. The sphere's plasmon needs ε₁ near −3.5 and a small ε₂."]}, "run_times": {"this_property": ["r²SCAN single point with independent-particle optics (4 atoms, 968 k-points, 484-point k-mesh for the optics, 51 bands, k·p interpolation between the k-points): 31 s on 4 vCPUs (AMD EPYC)."]}}